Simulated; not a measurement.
{"formula": "ZnS", "space_group": "P6_3mc", "property": "relaxed structure and ground state", "method": {"name": "PBEsol", "program": "VASP 6.6.1", "in_general": "The crystal is relaxed with density functional theory in VASP, a plane-wave PAW code, using PBEsol, a GGA functional, with spin. DFT starts from a learned potential's guess (PET-MAD or PET-OMat) where that lies near the starting structure, and from the starting structure too where the guess goes far. A few collinear magnetic orders are tried wherever a moment survives, and the relaxation keeps the starting symmetry unless such an order lowers it. All this is at 0 K, for perfectly ordered crystals, without zero-point energy, spin–orbit coupling, a Hubbard U or long-range dispersion forces. VASP gives the energies, forces and stresses, and our own optimiser moves the atoms and the cell, with the stress corrected for the finite cutoff."}, "structure": {"cell": {"a": 3.786, "c": 6.208}, "sites": [["Zn", "2b", "1/3", "2/3", 0], ["S", "2b", "1/3", "2/3", 0.3742]], "relaxed_in": "PBEsol", "starting_structure": "a measured one from the Crystallography Open Database", "before_relaxation": {"space_group": "P6_3mc", "cell": {"a": 3.823, "c": 6.261}, "sites": [["Zn", "2b", "1/3", "2/3", 0], ["S", "2b", "1/3", "2/3", 0.3748]]}}, "values": {"volume_Å3_per_atom": 19.26, "density_g_per_cm3": 4.2, "formation_energy_eV_per_atom": -0.816, "band_gap_eV": 2.15, "least_direct_gap_eV": 2.15, "magnetic_order": "none"}, "measured": ["Measured at an unlisted temperature: a = 3.823 Å and c = 6.261 Å (Kisi and Elcombe, Acta Crystallographica C, 1989; COD 1100044). The relaxed volume is 2.8% smaller. In the measured cell, the relaxed fractional coordinates put every atom within 0.01 Å of its measured place."], "notes_on_the_results": {"notes": ["Relaxed ZnS: space group P6_3mc, 4 atoms in the primitive cell, 19.26 Å³ per atom, 4.20 g/cm³", "Neighbours: Zn has 4 S at 2.32 Å [ZnS₄ tetrahedron]. S has 4 Zn at 2.32 Å. The shortest Zn–Zn distance is 3.79 Å.", "Formation energy: −0.816 eV per atom, from hcp Zn (space group P6_3/mmc) and orthorhombic S₈ (space group Fddd).", "Magnetism: no moments survive from a start with parallel spins.", "Band gap (PBEsol): 2.15 eV, direct, at Γ."]}, "run_times": {"this_calculation": ["VASP, PBEsol single point, 2 runs (4 atoms): 10 s (75 k-points, spin-polarised, light settings) and 12 s (320 k-points) on 16 vCPUs (AMD EPYC).", "The learned potential PET-OMat, finite-difference Hessian to precondition DFT's relaxation (4 atoms): 9 s on 4 vCPUs (AMD EPYC).", "VASP, PBEsol relaxation (4 atoms, 75 k-points, 3 steps): 19 s on 16 vCPUs (AMD EPYC).", "VASP, PBEsol single point with band energies (4 atoms, 144 k-points, bands at 91 k-points): 24 s on 16 vCPUs (AMD EPYC).", "Together these used 18 vCPU-minutes."]}}